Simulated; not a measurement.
{"formula": "Ca2NiTa2O8", "space_group": "C2/c", "property": "refractive index and optical absorption", "method": {"name": "r²SCAN+U by independent particles, moved to HSE06's gap, without excitons, local fields, phonons or spin–orbit coupling", "program": "dft", "known_error": "We have no test on magnets, and in our tests on 54 other crystals with direct gaps over 1.2 eV, it missed the refractive index measured below the gap by 3% on average."}, "notes": ["In a magnet one shift for all transitions is crude, and those within an ion's own shell, which colour many such crystals, are missing.", "The onsets share the error of HSE06's gap. In our tests on 44 magnetic insulators of 3d metals, HSE06 missed the measured gap, mostly an edge of absorption, by 0.7 eV on average, and was usually too wide.", "Coordinates of k are in the reciprocal axes of the conventional cell.", "The remaining notes are on the crystal's structure and ground state.", "In our tests on oxides of divalent Mn or Ni, the gap in r²SCAN with a U was mostly too narrow, by up to 1.8 eV.", "r²SCAN+U can choose the wrong magnetic order, or give one to a crystal that really has none."], "caution": "The crystal's structure or ground state is in some doubt; see the notes after the results.", "structure": {"cell": {"a": 18.659, "b": 6.214, "c": 5.414, "beta": 91.31}, "sites": [["Ca", "8f", 0.2072, 0.1857, 0.2439], ["Ni", "4e", 0, 0.1321, 0.25], ["Ta", "8f", 0.1096, 0.347, 0.7592], ["O", "8f", 0.056, 0.1413, 0.5856], ["O", "8f", 0.068, 0.3712, 0.0966], ["O", "8f", 0.1804, 0.4443, 0.5078], ["O", "8f", 0.1837, 0.1488, 0.8433]], "relaxed_in": "r²SCAN+U (U = 2.4 eV on Ni)", "starting_structure": "a calculated one from the Materials Project"}, "values": {"refractive_index_at_long_wavelengths": 2.01, "electronic_permittivity": 4.06, "refractive_index_at_589_nm": 2.05, "refractive_index_at_589_nm_by_polarisation": {"at 18° from a": 2.03, "along b": 2.06, "at 20° from c": 2.07}, "birefringence_at_long_wavelengths": 0.045, "birefringence_at_589_nm": 0.046, "abbe_number": 38, "onset_of_direct_absorption_at_1_per_μm_eV": 5.28, "onset_above_band_gap_eV": 0.49, "onset_of_direct_absorption_at_10_per_μm_eV": 5.58, "direct_absorption_at_589_nm_per_μm": 0, "efficiency_of_an_ideal_solar_cell_0.5_μm_thick_by_direct_absorption_percent": 0.0}, "ground_state": {"method": "r²SCAN+U", "program": "dft", "energy_above_hull_meV_per_atom": 123, "magnetic_order": "ferromagnetic", "kind_of_order_is_decided_in_this_method": false}, "notes_on_the_results": {"notes": ["Every transition is moved up by 1.13 eV, which makes the least direct gap 5.15 eV, as in HSE06. The band gap in HSE06 is 4.79 eV, and without a phonon or the flip of a spin nothing is absorbed between the two.", "The transition across r²SCAN+U's least direct gap, at a point near k = (1, 0.07, 0), is forbidden or nearly so: its Kane energy 2|p|²/m is under 0.01 eV. The first transition at that point whose mean Kane energy is 1 eV or more lies 1.29 eV higher.", "Some polarisation reaches 1 per μm at 5.18 eV, and at 5.32 eV all of them do, a spread of 0.15 eV. The first polarisation lies along b and the last perpendicular to the bc plane, 90° apart.", "Up to 12 eV, the mean ε₂, smoothed by 0.1 eV, has peaks of 5.1 at 7.3 eV and 4.9 at 10.4 eV.", "The remaining notes are on the crystal's structure and ground state.", "The magnetic order is undecided, since the lowest states are too close to rank with confidence.", "The gap depends on the order: in r²SCAN+U and on the same k-points, another state, with opposed spins and no net moment, has a gap that is 0.14 eV wider."]}, "run_times": {"this_property": ["HSE06 single point with band energies (26 atoms, 18 k-points, bands at 9 k-points, spin-polarised): 1.8 min on 16 vCPUs (Intel Xeon).", "r²SCAN+U single point with independent-particle optics (26 atoms, 120 k-points, 60-point k-mesh for the optics, 235 bands, k·p interpolation between the k-points, spin-polarised): 72 s on 16 vCPUs (Intel Xeon).", "r²SCAN+U single point with independent-particle optics (26 atoms, 120 k-points, 1 k-point for the optics, 93 empty bands, spin-polarised): 78 s on 16 vCPUs (Intel Xeon).", "Together these used 69 vCPU-minutes."]}}